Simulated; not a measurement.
{"formula": "Fe6AlGe", "space_group": "P4/mmm", "property": "surface energy and work function", "of": {"face": "(0 0 1)", "terminations": ["FeGe, with 2 Fe at 1.82 Å beneath it as cut", "2 Fe, with FeAl at 1.83 Å beneath it as cut"]}, "method": {"name": "r²SCAN on a slab", "program": "dft", "known_error": "In our r²SCAN tests on four faces of Fe and Ni, work functions were 0.25 to 1.0 eV too low, and Fe's mean surface energy matched measurement; other magnets' are untested."}, "notes": ["The slab was started in the crystal's magnetic order, and no other was tried at the face.", "The surface stress is rough: in our test on one face of a metal, it went from 0.8 to 1.9 N/m with the mesh and the thickness.", "The moments are sizes, for each element's outermost atoms, however deep those lie. Each is within a sphere whose radius is about 0.4 of its atom's shortest bond, so a change in that bond at the face changes the value by that alone.", "The cut breaks 30.1 Fe–Fe (2.58 Å) and 30.1 Fe–Ge (2.58 Å) bonds per nm², for the two new faces together.", "The slab's two sides differ, so its energy and stress are their means, and any pair of numbers is in the order of the terminations.", "The slab is bare and stoichiometric. A learned potential (PET-OMat) chose its cut and starting positions, from which r²SCAN relaxed it, with its middle held. A reconstruction may have been missed, and no other thickness was tried.", "The remaining notes are on the crystal's structure and ground state.", "r²SCAN puts the magnetic metals Cr, Fe and Co too low in energy beside many of their compounds, so one that has been made can seem unstable, most of all where that element is among its competing phases.", "r²SCAN can give a metal moments that are too large, or that the real one lacks, and can choose the wrong order."], "values": {"mean_surface_energy_J_per_m2": 2.07, "work_function_eV": [4.5, 4.6], "mean_tensile_surface_stress_averaged_over_directions_N_per_m": 2.1, "outer_atoms_move_out_from_slab_middle_A": [{"Fe": -0.04, "Ge": 0.07}, {"Fe": -0.03}], "moment_within_spheres_of_topmost_atoms_μB": [{"Fe": 2.92}, {"Fe": 3.0}], "their_moment_within_spheres_in_the_crystal_μB": [{"Fe": 2.6}, {"Fe": 2.62}]}, "structure": {"cell": {"a": 3.646, "c": 7.302}, "sites": [["Fe", "1a", 0, 0, 0], ["Fe", "1b", 0, 0, 0.5], ["Fe", "4i", 0, 0.5, 0.2503], ["Al", "1c", 0.5, 0.5, 0], ["Ge", "1d", 0.5, 0.5, 0.5]], "relaxed_in": "r²SCAN", "starting_structure": "a calculated one, made by putting other elements into a structure from the Materials Project or the Crystallography Open Database and relaxing it with the learned potential PET-OMat", "slab": {"atoms": 16, "thickness_A": 14.6, "surface_cell": {"a": 3.65, "b": 3.65, "gamma": 90.0}}}, "ground_state": {"method": "r²SCAN", "program": "dft", "energy_above_hull_meV_per_atom": 5, "magnetic_order": "ferromagnetic"}, "run_times": {"this_property": ["The learned potential PET-OMat, first guess at the structure, which DFT may not use (8 atoms): 7 s on 4 vCPUs (AMD EPYC).", "The learned potential PET-OMat, screening and relaxations of candidate slabs, 3 runs (at most 96 atoms): from 18 s (1 face) to 2.2 min (13 faces) on 16 vCPUs (AMD EPYC), summing to 3.3 min.", "r²SCAN relaxation in a fixed cell, 3 runs (spin-polarised, cell with vacuum): from 30 s (16 atoms, 100 k-points, 5 steps) to 1.7 min (40 atoms, 35 k-points, 6 steps) on 16 vCPUs (AMD EPYC), summing to 3.5 min.", "r²SCAN single point, 5 runs (spin-polarised): from 11 s (8 atoms, 2,025 k-points) to 2.2 min (40 atoms, 77 k-points, cell with vacuum) on 16 vCPUs (AMD EPYC), summing to 4.7 min.", "r²SCAN single point (8 atoms, 2,387 k-points, spin-polarised): 2.8 min on 4 vCPUs (Intel Xeon 6975P-C).", "Together these used 3.2 vCPU-hours.", "These runs were for 3 cuts of its faces together."]}}